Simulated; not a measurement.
{"step": "Al(CH3)2* + RuOF4* → Al(CH3)2F* + RuOF3*", "face": "Ru(0001)", "about": "Part of a network of reactions for the thermal atomic layer deposition of Ru on itself. The slab was cut from the crystal at rev-vdW-DF2's lattice (a = 2.711, c = 4.276 Å), and is 6.4 Å thick, with its lowest 50% of atoms held. In rev-vdW-DF2's tests of this slab with Cl, CO and an adatom, a finer k-mesh than the energies' moved an energy of adsorption by up to 0.01 eV (0.5%), a wider cell (where the site was the same) by 0.01 eV (0.6%), and more held layers by 0.07 eV (3.3%), where the percentages are of those energies' mean size.", "method": "Plane-wave PAW DFT in our DFT code. rev-vdW-DF2 made the structures and vibrations, from starts that learned potentials proposed, and r²SCAN+rVV10, optB88-vdW and RPBE are single points on those structures. optB88-vdW is close kin to rev-vdW-DF2, so their agreement shows little, and RPBE has no dispersion, so it binds large fragments too weakly. A star marks what is adsorbed. Each fragment is alone in its cell on a clean face, where a film that grows is crowded and rough. Energies are electronic, with no zero-point energy unless they say so. The slab is Ru64, with its lowest 32 atoms held, in a cell of 1.02 nm² by 25 Å, with a dipole correction. Its k-mesh is 2×2 shifted for structures and 3×3 shifted for energies, which are extrapolated from a Gaussian smearing of 0.2 eV. Each energy had a search for lower electronic states. rev-vdW-DF2's also tested for a magnet, and the other methods have spin only where it found one. Wavenumbers are with the slab held still, so by the reduced mass the stretch of a bond to one of its atoms is too low, by up to about half where that atom is much the lighter. Reactants and products are each at their lowest found, and apart, from runs that aren't among those timed here. For a metal complex that any cycle doses, a whole silane, H2, O2, O3 and N2O, that is only among the forms in which it lands from the gas. Atoms count as bonded within 1.22 times the sum of their covalent radii plus 0.1 Å, and hollows of different stacking aren't told apart.", "search": "The learned potential PET-MAD began 18 scans and 40 guesses with the bonds half made, and refined the lowest, which it also tried at 24 other places. Another learned potential climbed from 32 copies of the lowest tops. DFT tried 3 of the lowest paths, and a lower one may exist. Moves between sites and conformers are taken to be faster than the step. One calculator jumped between all these structures, which is the likely cause of any warning on its trajectory's energy.", "known_errors": ["Against 15 barriers of small molecules on Ru, Rh, Ir and NiAl, derived from measurements (three are those of functionals that match molecular beams, one of them RPBE), the mean absolute error was 0.41 eV (46% of the mean size) in rev-vdW-DF2, 0.50 (55%) in r²SCAN+rVV10, 0.35 (39%) in optB88-vdW and 0.16 (18%) in RPBE. On average rev-vdW-DF2 put the 7 from the gas 0.56 eV (77%) too low, the 5 splittings on the surface 0.29 eV (31%) too low and the 3 recombinations 0.28 eV (22%) too high. In rev-vdW-DF2, 29 differences between them of over 0.2 eV (0.87 on average) were 58% off, and 86% had the right sign. So rev-vdW-DF2 missed our pass mark (0.2 eV and 25%, with differences under 50% off and 85% right in sign). RPBE met it. Trends between faces are barely tested. No measured case had a halogen, a precursor or a large ligand, or was on Mo or a silicide.", "In all 26 whole reactions that were checked against tabulated enthalpies (of metal halides, carbonyls and RuO₄), all four methods put the way from the gaseous precursor to the film too far uphill, by a mean 1.6 to 1.9 eV a molecule (47% to 57% of the mean size). Their spread doesn't show this error, and how it's shared among the steps is unknown.", "A random 162 steps were searched again on PET-MAD alone, about three times as hard and from another seed. In rev-vdW-DF2 its top was over 0.1 eV lower (about 14% of a typical barrier) in 24, and that much higher in 11. Only 10 of the lower ones were converged saddles that lead to the products, and those were at most 0.5 eV lower.", "As a test of the program alone, VASP made r²SCAN+rVV10 single points on the same structures for 1099 steps of smaller fragments without spin. Its barriers differed from our DFT code's by a mean 0.004 eV (0.6% of their mean size), and by at most 0.03."], "outcome": "On the lowest proposed path DFT found no saddle, and its start relaxed straight to the products. The top is no stationary point: DFT relaxed it with its reacting coordinates held where PET-MAD's path was highest, and with springs on any other bond within the adsorbate that was about to part.", "top_above_the_reactants_eV": {"rev-vdW-DF2": -0.12, "r²SCAN+rVV10": -0.01, "optB88-vdW": -0.12, "RPBE": 0.0, "range": "0.12 eV, of values near zero (0.11 eV without RPBE)"}, "rates": {"about": "By transition-state theory, at kT/h over the highest in free energy of the top and the two sides, with no tunnelling, diffusion or count of equivalent paths. Where two fragments meet, a constant is per site, and is to be multiplied by both coverages. The adsorbate's atoms vibrate harmonically on a rigid slab, with imaginary modes and those under 50 cm⁻¹ raised to that, which understates the entropy of what is loosely bound.", "°C": [200, 300, 400], "forward": {"rev-vdW-DF2_zero_point_change_to_the_top_eV": -0.01, "rev-vdW-DF2_prefactor_over_the_top_at_300_°C_per_s": "3.0e+12", "log10_rate_constant_per_s": {"rev-vdW-DF2": [13.0, 13.1, 13.1], "r²SCAN+rVV10": [12.7, 12.7, 12.6], "optB88-vdW": [13.0, 13.1, 13.1], "RPBE": [12.6, 12.6, 12.6], "range": [0.4, 0.5, 0.5], "range_without_RPBE": [0.3, 0.4, 0.5]}}}, "in_rev-vdW-DF2": {"apart": {"Al(CH3)2*": "Al to 3 Ru; C to 1 Ru", "RuOF4*": "Ru to 3 Ru; F to 1 Ru (×3); O to 2 Ru", "RuOF3*": "Ru to 2 Ru; F to 1 Ru (×2); O to 1 Ru"}, "along_the_path": {"top": {"eV_against_the_top_on_the_structures_mesh": 0.0, "parting_Ru10–F11_Å": 2.38, "forming_Al1–F11_Å": 3.14, "bonded": "Al to 3 Ru; C to 1 Ru; H to 1 Ru; Ru to 3 Ru; F to 1 Ru (×3); O to 1 Ru"}, "after": {"eV_against_the_top_on_the_structures_mesh": -2.35, "parting_Ru10–F11_Å": 3.57, "forming_Al1–F11_Å": 1.76, "bonded": "Al to 3 Ru; C to 3 Ru; Ru to 2 Ru; F to 1 Ru (×2); O to 1 Ru"}}, "at_the_top": {"bonds_to_the_slab_Å": {"Al1–Ru(s)": [2.46, 2.51, 3.01], "C2–Ru(s)": [2.19], "H4–Ru(s)": [1.97], "Ru10–Ru(s)": [2.47, 2.76, 2.81], "F11–Ru(s)": [2.08], "F12–Ru(s)": [2.17], "F13–Ru(s)": [2.12], "O15–Ru(s)": [1.92]}, "own_bonds_Å": {"Al1–C2": 2.42, "C2–H4": 1.16, "Al1–C6": 1.94, "Ru10–F11": 2.38, "Ru10–F12": 2.14, "Ru10–F13": 2.01, "Ru10–F14": 1.89, "Ru10–O15": 1.85}, "bader_charge_e": -0.85, "bader_charges_e": {"Al1": 1.89, "C2": -0.42, "C6": -0.74, "Ru10": 1.4, "F11": -0.66, "F12": -0.64, "F13": -0.59, "F14": -0.54, "O15": -0.73}, "work_function_eV": {"clean": 5.3, "with_it": 5.71}, "d_band_centre_of_the_bonded_atoms_when_clean_eV": -1.46, "largest_move_of_a_slab_atom_Å": 0.11, "wavenumbers_cm-1": "78i 35 57 65 75 93 99 101 134 139 155 161 170 171 197 245 248 251 287 294 313 340 370 415 446 505 579 622 640 655 665 691 776 1172 1273 1303 1385 1395 1415 2318 2885 2940 2953 3023 3029", "structure_Å": "Al1 0.00 0.00 2.07; C2 -1.40 -1.98 2.01; H3 -0.58 -2.32 2.67; H4 -1.97 -2.99 1.92; H5 -2.13 -1.39 2.60; C6 0.11 0.19 4.00; H7 -0.90 0.33 4.42; H8 0.58 -0.68 4.48; H9 0.70 1.09 4.24; Ru10 -2.56 4.23 2.10; F11 -2.54 1.85 2.01; F12 -4.46 5.23 2.05; F13 -0.66 3.58 2.19; F14 -2.99 3.73 3.87; O15 -2.00 5.98 1.96; Ru(s) -0.83 -1.16 0.06; Ru(s) 1.93 -1.07 0.02; Ru(s) 0.60 1.27 -0.01; Ru(s) -2.14 -3.44 0.02; Ru(s) -3.57 3.54 -0.04; Ru(s) -0.74 3.59 0.07; Ru(s) -2.12 6.02 0.04; Ru(s) -2.18 1.27 0.04; Ru(s) -4.83 5.90 0.02"}}, "notes": ["Al(CH3)2F* has no energy, as it relaxed to AlF* + 2 CH3*.", "Past the top further bonds part, to give Al(CH3)F2* + RuOF2* + CH3*, so the path doesn't end at the equation's products, and any backward rate follows only from detailed balance.", "In rev-vdW-DF2, optB88-vdW the top lies below the reactants or the products, so the barrier is only the rise to the higher of those."], "run_times": ["a search for a fragment's poses with the learned potential PET-MAD (73 atoms): 759 s on 16 vCPUs (Intel Xeon).", "a search for a step's saddles with the learned potential PET-MAD (79 atoms): 1,953 s on 16 vCPUs (Intel Xeon).", "rev-vdW-DF2 search for a saddle and its ends in our DFT code, with the learned potential PET-MAD choosing the steps (79 atoms): 4,368 s on 16 vCPUs (Intel Xeon).", "rev-vdW-DF2 relaxation of a slab in our DFT code (64 atoms): 29 s on 16 vCPUs (AMD EPYC).", "rev-vdW-DF2 single point on a slab in our DFT code, with a search for lower electronic states, 3 runs (64 to 79 atoms): 18 to 862 s each on 16 vCPUs (AMD EPYC, Intel Xeon).", "r²SCAN+rVV10 single point on a slab in our DFT code, with a search for lower electronic states, 2 runs (64 to 79 atoms): 115 to 860 s each on 16 vCPUs (AMD EPYC, Intel Xeon).", "optB88-vdW single point on a slab in our DFT code, with a search for lower electronic states, 2 runs (64 to 79 atoms): 35 to 68 s each on 16 vCPUs (AMD EPYC).", "RPBE single point on a slab in our DFT code, with a search for lower electronic states, 2 runs (64 to 79 atoms): 31 to 68 s each on 16 vCPUs (AMD EPYC, Intel Xeon).", "searches for saddles and their ends with a learned potential, and not DFT (79 atoms): 13 s on one shared H100.", "rev-vdW-DF2 force constants of an adsorbate by finite differences in our DFT code, 3 runs (79 atoms): 434 to 702 s each on 16 vCPUs (AMD EPYC, Intel Xeon)."]}